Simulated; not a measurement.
{"formula": "SbF3", "space_group": "Imm2", "property": "effective masses", "method": {"name": "r²SCAN+rVV10 without spin–orbit coupling or phonons, as the bare bands' conductivity masses, averaged over each edge's carriers at 300 K", "program": "The DFT code and BoltzTraP2 26.3.1", "known_error": "We have no test on bands as narrow as its holes', whose masses depend strongly on the functional, and whose real carriers often hop as small polarons, while in our tests the electrons' masses of 12 semiconductors were 8% off HSE06's."}, "notes": ["A carrier's mass is the harmonic mean over directions.", "The distance to the next band is the least at one k-point, among the states within 0.1 eV of the edge.", "Spin–orbit coupling on its heavy atoms can change the masses markedly.", "Coordinates of k are in the reciprocal axes of the conventional cell.", "The remaining notes are on the crystal's structure and ground state.", "The gap of a halide in r²SCAN+rVV10 is typically 25 to 35% too narrow, by our tests."], "values": {"electron_mass_mₑ": 1.7, "electron_masses_by_direction_mₑ": {"along c": 1.0, "along a": 2.5, "along b": 2.7}, "electron_density_of_states_mass_mₑ": 2.0, "effective_density_of_conduction_states_at_300_K_per_cm3": 7.2e+19, "conduction_bottom_at": "zone-boundary point k = (0, 1, 0)", "distance_to_the_next_conduction_band_eV": 1.41, "hole_mass_mₑ": 3.8, "hole_masses_by_direction_mₑ": {"along c": 3.1, "along a": 3.7, "along b": 4.8}, "hole_density_of_states_mass_mₑ": 5.4, "effective_density_of_valence_states_at_300_K_per_cm3": 3.2e+20, "valence_top_at": "zone-boundary point k = (0.5, 0.5, 0.5)", "distance_to_the_next_valence_band_eV": 1.35}, "structure": {"cell": {"a": 3.994, "b": 6.604, "c": 4.648}, "sites": [["Sb", "2a", 0, 0, 0], ["F", "2b", 0, 0.5, 0.3381], ["F", "4d", 0, 0.219, 0.7204]], "relaxed_in": "r²SCAN+rVV10", "starting_structure": "a calculated one from the Alexandria database"}, "ground_state": {"method": "r²SCAN+rVV10", "program": "dft", "energy_above_hull_meV_per_atom": 7, "magnetic_order": "none"}, "notes_on_the_results": {"notes": ["The remaining notes are on the crystal's structure and ground state.", "The crystal lies 7 meV per atom above another structure of this formula, a measured one (COD 1527327) in space group Ama2."]}, "run_times": {"this_property": ["r²SCAN+rVV10 single point with band energies, 5 runs (4 atoms, 144 k-points): from 8 s (bands at 171 k-points) to 18 s (bands at 320 k-points) on 4 vCPUs (Intel Xeon), summing to 56 s.", "BoltzTraP2, band interpolation and Boltzmann transport (4 atoms, 2 bands, 658 irreducible k-points): 12 s on 4 vCPUs (Intel Xeon).", "Together these used 4.5 vCPU-minutes."]}}